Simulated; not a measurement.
{"formula": "GdTa7O19", "space_group": "P-6c2", "property": "infrared spectrum", "method": {"name": "r²SCAN, from the harmonic vibrations at Γ and the Born charges, with those charges from Berry phases, and with the electronic permittivity in HSE06", "program": "dft", "known_error": "In our tests of r²SCAN on 200 measured infrared and Raman lines of 41 crystals, half of the frequencies were within 1.6% and nine in ten within 7%, soft ones worst, but no intensity was compared with a measurement; none of those tests was on a magnet."}, "notes": ["In our tests HSE06's electronic permittivity was 5% below the measured one in MnO, and 7 to 25% below PBEsol+U's in four oxides.", "By symmetry, the optical modes are 13A1′ + 26E″, seen in Raman spectra alone; 13A2″, seen in infrared spectra alone; 27E′, seen in both Raman and infrared spectra; and 12A1″ + 15A2′, seen in neither.", "Only a few kinds of bond are examined in naming a mode's motion, so it may also stretch others.", "The lines are at their harmonic, transverse frequencies. Stability away from Γ wasn't calculated. Intensities are areas, averaged over directions and for a mole of the formula as it's written. A relative one has the largest as 100, and is null where symmetry forbids the line. Brackets give the direction of the field that is absorbed. Only the main shares of the kinetic energy are given.", "The values leave out spin–orbit coupling.", "The remaining notes are on the crystal's structure and ground state.", "In a wide-gap oxide of Ti, V, Nb, Ta, Mo or W, the gap in r²SCAN is typically 0 to 15% below the measured edge of absorption, by our tests.", "With spin–orbit coupling a gap in r²SCAN is usually too narrow, so it needn't be nearer the real one than the gap without.", "r²SCAN can choose the wrong magnetic order, or give one to a crystal that really has none."], "caution": "Some of these results are doubtful; see the notes after them.", "values": {"infrared_active_lines": 40, "strongest_line_cm-1": 271, "its_intensity_km_per_mol": 5736, "total_intensity_km_per_mol": 45887, "highest_polar_longitudinal_frequency_cm-1": 1001, "lines": [{"frequency_cm-1": 42, "symmetry": "E″", "relative_intensity": null, "raman_active": true, "kinetic_energy": "Ta 82%"}, {"frequency_cm-1": 48, "symmetry": "E′ (⊥ c)", "relative_intensity": 0, "raman_active": true, "kinetic_energy": "Ta 87%"}, {"frequency_cm-1": 56, "symmetry": "E″", "relative_intensity": null, "raman_active": true, "kinetic_energy": "Ta 94%"}, {"frequency_cm-1": 76, "symmetry": "A2′", "relative_intensity": null, "raman_active": false, "kinetic_energy": "Gd 85%"}, {"frequency_cm-1": 80, "symmetry": "E″", "relative_intensity": null, "raman_active": true, "kinetic_energy": "Ta 56%, Gd 40%"}, {"frequency_cm-1": 81, "symmetry": "A2″ (∥ c)", "relative_intensity": 0, "raman_active": false, "kinetic_energy": "Gd 73%, Ta 25%"}, {"frequency_cm-1": 90, "symmetry": "E′ (⊥ c)", "relative_intensity": 2, "raman_active": true, "kinetic_energy": "Gd 50%, Ta 45%"}, {"frequency_cm-1": 91, "symmetry": "E″", "relative_intensity": null, "raman_active": true, "kinetic_energy": "Ta 83%"}, {"frequency_cm-1": 95, "symmetry": "A1″", "relative_intensity": null, "raman_active": false, "kinetic_energy": "Ta 78%, O 22%"}, {"frequency_cm-1": 125, "symmetry": "A2′", "relative_intensity": null, "raman_active": false, "kinetic_energy": "Ta 78%, O 22%"}, {"frequency_cm-1": 132, "symmetry": "E″", "relative_intensity": null, "raman_active": true, "kinetic_energy": "Ta 85%"}, {"frequency_cm-1": 147, "symmetry": "E′ (⊥ c)", "relative_intensity": 8, "raman_active": true, "kinetic_energy": "Ta 50%, Gd 28%, O 22%"}, {"frequency_cm-1": 156, "symmetry": "A1′", "relative_intensity": null, "raman_active": true, "kinetic_energy": "Ta 68%, O 32%"}, {"frequency_cm-1": 156, "symmetry": "A2″ (∥ c)", "relative_intensity": 29, "raman_active": false, "kinetic_energy": "Ta 72%, O 22%"}, {"frequency_cm-1": 158, "symmetry": "E′ (⊥ c)", "relative_intensity": 23, "raman_active": true, "kinetic_energy": "Ta 50%, O 47%"}, {"frequency_cm-1": 158, "symmetry": "A2′", "relative_intensity": null, "raman_active": false, "kinetic_energy": "Ta 81%, O 18%"}, {"frequency_cm-1": 162, "symmetry": "E′ (⊥ c)", "relative_intensity": 17, "raman_active": true, "kinetic_energy": "Ta 54%, O 46%"}, {"frequency_cm-1": 163, "symmetry": "A2″ (∥ c)", "relative_intensity": 50, "raman_active": false, "kinetic_energy": "Ta 62%, O 31%"}, {"frequency_cm-1": 163, "symmetry": "E″", "relative_intensity": null, "raman_active": true, "kinetic_energy": "Ta 55%, O 33%"}, {"frequency_cm-1": 164, "symmetry": "A1″", "relative_intensity": null, "raman_active": false, "kinetic_energy": "Ta 94%"}, {"frequency_cm-1": 168, "symmetry": "E″", "relative_intensity": null, "raman_active": true, "kinetic_energy": "Ta 63%, O 36%"}, {"frequency_cm-1": 170, "symmetry": "A1′", "relative_intensity": null, "raman_active": true, "kinetic_energy": "Ta 81%, O 19%"}, {"frequency_cm-1": 177, "symmetry": "E′ (⊥ c)", "relative_intensity": 20, "raman_active": true, "kinetic_energy": "O 64%, Ta 35%"}, {"frequency_cm-1": 178, "symmetry": "E″", "relative_intensity": null, "raman_active": true, "kinetic_energy": "Ta 54%, O 34%"}, {"frequency_cm-1": 187, "symmetry": "E′ (⊥ c)", "relative_intensity": 3, "raman_active": true, "kinetic_energy": "O 60%, Ta 34%"}, {"frequency_cm-1": 189, "symmetry": "A2′", "relative_intensity": null, "raman_active": false, "kinetic_energy": "O 86%"}, {"frequency_cm-1": 192, "symmetry": "A1′", "relative_intensity": null, "raman_active": true, "kinetic_energy": "O 96%"}, {"frequency_cm-1": 201, "symmetry": "E′ (⊥ c)", "relative_intensity": 2, "raman_active": true, "kinetic_energy": "O 71%, Ta 29%"}, {"frequency_cm-1": 211, "symmetry": "A2′", "relative_intensity": null, "raman_active": false, "kinetic_energy": "O 65%, Ta 32%"}, {"frequency_cm-1": 217, "symmetry": "A2″ (∥ c)", "relative_intensity": 7, "raman_active": false, "kinetic_energy": "O 97%"}, {"frequency_cm-1": 218, "symmetry": "A1″", "relative_intensity": null, "raman_active": false, "kinetic_energy": "O 67%, Ta 33%"}, {"frequency_cm-1": 219, "symmetry": "E′ (⊥ c)", "relative_intensity": 16, "raman_active": true, "kinetic_energy": "O 55%, Ta 45%"}, {"frequency_cm-1": 220, "symmetry": "A2′", "relative_intensity": null, "raman_active": false, "kinetic_energy": "O 51%, Ta 41%"}, {"frequency_cm-1": 220, "symmetry": "E″", "relative_intensity": null, "raman_active": true, "kinetic_energy": "O 85%"}, {"frequency_cm-1": 225, "symmetry": "A1′", "relative_intensity": null, "raman_active": true, "kinetic_energy": "O 53%, Ta 47%"}, {"frequency_cm-1": 233, "symmetry": "A2″ (∥ c)", "relative_intensity": 3, "raman_active": false, "kinetic_energy": "Ta 86%"}, {"frequency_cm-1": 235, "symmetry": "A2′", "relative_intensity": null, "raman_active": false, "kinetic_energy": "Ta 81%, O 19%"}, {"frequency_cm-1": 241, "symmetry": "A1″", "relative_intensity": null, "raman_active": false, "kinetic_energy": "Ta 63%, O 37%"}, {"frequency_cm-1": 243, "symmetry": "A1′", "relative_intensity": null, "raman_active": true, "kinetic_energy": "O 56%, Ta 44%"}, {"frequency_cm-1": 243, "symmetry": "E″", "relative_intensity": null, "raman_active": true, "kinetic_energy": "O 93%"}, {"frequency_cm-1": 259, "symmetry": "E′ (⊥ c)", "relative_intensity": 16, "raman_active": true, "kinetic_energy": "O 51%, Ta 46%"}, {"frequency_cm-1": 269, "symmetry": "E′ (⊥ c)", "relative_intensity": 96, "raman_active": true, "kinetic_energy": "O 60%, Ta 40%"}, {"frequency_cm-1": 271, "symmetry": "A2″ (∥ c)", "relative_intensity": 100, "raman_active": false, "kinetic_energy": "Ta 57%, O 41%"}, {"frequency_cm-1": 278, "symmetry": "E″", "relative_intensity": null, "raman_active": true, "kinetic_energy": "O 81%, Ta 18%"}, {"frequency_cm-1": 291, "symmetry": "E″", "relative_intensity": null, "raman_active": true, "kinetic_energy": "O 63%, Ta 37%"}, {"frequency_cm-1": 291, "symmetry": "A2″ (∥ c)", "relative_intensity": 13, "raman_active": false, "kinetic_energy": "O 91%"}, {"frequency_cm-1": 298, "symmetry": "E′ (⊥ c)", "relative_intensity": 5, "raman_active": true, "kinetic_energy": "O 80%, Ta 20%"}, {"frequency_cm-1": 310, "symmetry": "E″", "relative_intensity": null, "raman_active": true, "kinetic_energy": "O 78%, Ta 21%"}, {"frequency_cm-1": 311, "symmetry": "A2′", "relative_intensity": null, "raman_active": false, "kinetic_energy": "O 81%, Ta 19%"}, {"frequency_cm-1": 313, "symmetry": "A1″", "relative_intensity": null, "raman_active": false, "kinetic_energy": "O 94%"}, {"frequency_cm-1": 314, "symmetry": "E′ (⊥ c)", "relative_intensity": 2, "raman_active": true, "kinetic_energy": "O 88%"}, {"frequency_cm-1": 319, "symmetry": "A1′", "relative_intensity": null, "raman_active": true, "kinetic_energy": "O 82%, Ta 18%"}, {"frequency_cm-1": 325, "symmetry": "E′ (⊥ c)", "relative_intensity": 0, "raman_active": true, "kinetic_energy": "O 83%, Ta 17%"}, {"frequency_cm-1": 327, "symmetry": "A2″ (∥ c)", "relative_intensity": 8, "raman_active": false, "kinetic_energy": "O 95%"}, {"frequency_cm-1": 336, "symmetry": "A1″", "relative_intensity": null, "raman_active": false, "kinetic_energy": "O 97%"}, {"frequency_cm-1": 340, "symmetry": "E″", "relative_intensity": null, "raman_active": true, "kinetic_energy": "O 85%"}, {"frequency_cm-1": 345, "symmetry": "E′ (⊥ c)", "relative_intensity": 14, "raman_active": true, "kinetic_energy": "O 92%"}, {"frequency_cm-1": 349, "symmetry": "A2′", "relative_intensity": null, "raman_active": false, "kinetic_energy": "O 96%"}, {"frequency_cm-1": 352, "symmetry": "E′ (⊥ c)", "relative_intensity": 0, "raman_active": true, "kinetic_energy": "O 79%, Ta 21%"}, {"frequency_cm-1": 353, "symmetry": "A1′", "relative_intensity": null, "raman_active": true, "kinetic_energy": "O 96%"}, {"frequency_cm-1": 359, "symmetry": "E′ (⊥ c)", "relative_intensity": 10, "raman_active": true, "kinetic_energy": "O 89%"}, {"frequency_cm-1": 380, "symmetry": "A2′", "relative_intensity": null, "raman_active": false, "kinetic_energy": "O 90%"}, {"frequency_cm-1": 381, "symmetry": "E″", "relative_intensity": null, "raman_active": true, "kinetic_energy": "O 94%"}, {"frequency_cm-1": 393, "symmetry": "E′ (⊥ c)", "relative_intensity": 0, "raman_active": true, "kinetic_energy": "O 92%"}, {"frequency_cm-1": 399, "symmetry": "E″", "relative_intensity": null, "raman_active": true, "kinetic_energy": "O 95%"}, {"frequency_cm-1": 409, "symmetry": "E′ (⊥ c)", "relative_intensity": 54, "raman_active": true, "kinetic_energy": "O 92%"}, {"frequency_cm-1": 413, "symmetry": "A1′", "relative_intensity": null, "raman_active": true, "kinetic_energy": "O 96%"}, {"frequency_cm-1": 418, "symmetry": "A1″", "relative_intensity": null, "raman_active": false, "kinetic_energy": "O 89%"}, {"frequency_cm-1": 426, "symmetry": "A2″ (∥ c)", "relative_intensity": 14, "raman_active": false, "kinetic_energy": "O 99%"}, {"frequency_cm-1": 428, "symmetry": "A2′", "relative_intensity": null, "raman_active": false, "kinetic_energy": "O 88%"}, {"frequency_cm-1": 437, "symmetry": "A1′", "relative_intensity": null, "raman_active": true, "kinetic_energy": "O 81%, Ta 19%"}, {"frequency_cm-1": 468, "symmetry": "A2′", "relative_intensity": null, "raman_active": false, "kinetic_energy": "O 94%"}, {"frequency_cm-1": 469, "symmetry": "E″", "relative_intensity": null, "raman_active": true, "kinetic_energy": "O 98%", "motion": "stretches Ta–O"}, {"frequency_cm-1": 470, "symmetry": "A1″", "relative_intensity": null, "raman_active": false, "kinetic_energy": "O 96%"}, {"frequency_cm-1": 470, "symmetry": "A2″ (∥ c)", "relative_intensity": 1, "raman_active": false, "kinetic_energy": "O 96%"}, {"frequency_cm-1": 478, "symmetry": "A1′", "relative_intensity": null, "raman_active": true, "kinetic_energy": "O 95%"}, {"frequency_cm-1": 488, "symmetry": "E″", "relative_intensity": null, "raman_active": true, "kinetic_energy": "O 98%", "motion": "stretches Ta–O"}, {"frequency_cm-1": 488, "symmetry": "A2′", "relative_intensity": null, "raman_active": false, "kinetic_energy": "O 91%"}, {"frequency_cm-1": 497, "symmetry": "E′ (⊥ c)", "relative_intensity": 84, "raman_active": true, "kinetic_energy": "O 98%", "motion": "stretches Ta–O"}, {"frequency_cm-1": 502, "symmetry": "E′ (⊥ c)", "relative_intensity": 17, "raman_active": true, "kinetic_energy": "O 98%", "motion": "stretches Ta–O"}, {"frequency_cm-1": 530, "symmetry": "A2″ (∥ c)", "relative_intensity": 77, "raman_active": false, "kinetic_energy": "O 97%", "motion": "stretches Ta–O"}, {"frequency_cm-1": 536, "symmetry": "E″", "relative_intensity": null, "raman_active": true, "kinetic_energy": "O 99%", "motion": "stretches Ta–O"}, {"frequency_cm-1": 566, "symmetry": "E′ (⊥ c)", "relative_intensity": 39, "raman_active": true, "kinetic_energy": "O 99%", "motion": "stretches Ta–O"}, {"frequency_cm-1": 571, "symmetry": "A1″", "relative_intensity": null, "raman_active": false, "kinetic_energy": "O 98%"}, {"frequency_cm-1": 574, "symmetry": "A1′", "relative_intensity": null, "raman_active": true, "kinetic_energy": "O 97%"}, {"frequency_cm-1": 585, "symmetry": "E″", "relative_intensity": null, "raman_active": true, "kinetic_energy": "O 99%", "motion": "stretches Ta–O"}, {"frequency_cm-1": 625, "symmetry": "E′ (⊥ c)", "relative_intensity": 7, "raman_active": true, "kinetic_energy": "O 99%", "motion": "stretches Ta–O"}, {"frequency_cm-1": 628, "symmetry": "A2″ (∥ c)", "relative_intensity": 0, "raman_active": false, "kinetic_energy": "O 100%", "motion": "stretches Ta–O"}, {"frequency_cm-1": 630, "symmetry": "A1″", "relative_intensity": null, "raman_active": false, "kinetic_energy": "O 100%", "motion": "stretches Ta–O"}, {"frequency_cm-1": 634, "symmetry": "A2′", "relative_intensity": null, "raman_active": false, "kinetic_energy": "O 100%", "motion": "stretches Ta–O"}, {"frequency_cm-1": 635, "symmetry": "A1′", "relative_intensity": null, "raman_active": true, "kinetic_energy": "O 100%", "motion": "stretches Ta–O"}, {"frequency_cm-1": 655, "symmetry": "E″", "relative_intensity": null, "raman_active": true, "kinetic_energy": "O 99%", "motion": "stretches Ta–O"}, {"frequency_cm-1": 656, "symmetry": "E″", "relative_intensity": null, "raman_active": true, "kinetic_energy": "O 99%", "motion": "stretches Ta–O"}, {"frequency_cm-1": 678, "symmetry": "E′ (⊥ c)", "relative_intensity": 11, "raman_active": true, "kinetic_energy": "O 99%", "motion": "stretches Ta–O"}, {"frequency_cm-1": 684, "symmetry": "E′ (⊥ c)", "relative_intensity": 0, "raman_active": true, "kinetic_energy": "O 99%", "motion": "stretches Ta–O"}, {"frequency_cm-1": 703, "symmetry": "E″", "relative_intensity": null, "raman_active": true, "kinetic_energy": "O 99%", "motion": "stretches Ta–O"}, {"frequency_cm-1": 710, "symmetry": "E″", "relative_intensity": null, "raman_active": true, "kinetic_energy": "O 99%", "motion": "stretches Ta–O"}, {"frequency_cm-1": 764, "symmetry": "A2′", "relative_intensity": null, "raman_active": false, "kinetic_energy": "O 93%", "motion": "stretches Ta–O"}, {"frequency_cm-1": 854, "symmetry": "A1″", "relative_intensity": null, "raman_active": false, "kinetic_energy": "O 98%", "motion": "stretches Ta–O"}, {"frequency_cm-1": 854, "symmetry": "A1′", "relative_intensity": null, "raman_active": true, "kinetic_energy": "O 99%", "motion": "stretches Ta–O"}, {"frequency_cm-1": 882, "symmetry": "E′ (⊥ c)", "relative_intensity": 18, "raman_active": true, "kinetic_energy": "O 100%", "motion": "stretches Ta–O"}, {"frequency_cm-1": 884, "symmetry": "E′ (⊥ c)", "relative_intensity": 3, "raman_active": true, "kinetic_energy": "O 100%", "motion": "stretches Ta–O"}, {"frequency_cm-1": 921, "symmetry": "E″", "relative_intensity": null, "raman_active": true, "kinetic_energy": "O 100%", "motion": "stretches Ta–O"}, {"frequency_cm-1": 923, "symmetry": "E″", "relative_intensity": null, "raman_active": true, "kinetic_energy": "O 100%", "motion": "stretches Ta–O"}, {"frequency_cm-1": 937, "symmetry": "A2″ (∥ c)", "relative_intensity": 26, "raman_active": false, "kinetic_energy": "O 98%", "motion": "stretches Ta–O"}, {"frequency_cm-1": 991, "symmetry": "A1″", "relative_intensity": null, "raman_active": false, "kinetic_energy": "O 96%", "motion": "stretches Ta–O"}]}, "structure": {"cell": {"a": 6.219, "c": 19.933}, "sites": [["Gd", "2a", 0, 0, 0], ["Ta", "2c", "1/3", "2/3", 0], ["Ta", "12l", 0.0268, 0.3338, 0.1559], ["O", "4g", 0, 0, 0.1315], ["O", "4h", "1/3", "2/3", 0.1669], ["O", "6k", 0.044, 0.2899, 0.25], ["O", "12l", 0.0969, 0.3809, 0.0563], ["O", "12l", 0.4205, 0.0871, 0.6534]], "relaxed_in": "r²SCAN", "starting_structure": "a calculated one from the Materials Project"}, "ground_state": {"method": "r²SCAN", "program": "dft", "energy_above_hull_meV_per_atom": 0, "magnetic_order": "ferromagnetic", "kind_of_order_is_decided_in_this_method": false}, "notes_on_the_results": {"notes": ["The second strongest line, at 269 cm⁻¹, is 96% as strong as the strongest, so a small error could make them change places.", "The Born charges, as means over directions and each element's atoms, are 4.21 for Gd, 7.24 for Ta and −2.89 for O. A line's dipole needn't follow from the mean Born charges, since their principal values run from 6.32 to 9.19 for Ta and from −6.16 to −1.05 for O.", "The remaining notes are on the crystal's structure and ground state.", "The magnetic order is undecided, since the lowest states are too close to rank with confidence.", "The ground state's band edges weren't searched for again with spin–orbit coupling, so its gap with that may be too wide."]}, "run_times": {"this_property": ["r²SCAN finite-difference Γ-point phonons with their ground state (54 atoms, 32 k-points, spin-polarised): 35 min on 16 vCPUs (AMD EPYC).", "r²SCAN single point with Berry-phase polarisation, 29 runs (54 atoms, 32 k-points, spin-polarised): 4.5 to 22 min each on 16 vCPUs, summing to 4.3 h.", "HSE06 single point (54 atoms, 9 k-points, spin-polarised): 2.2 min on 16 vCPUs (AMD EPYC).", "HSE06 DFPT permittivity and Born charges with their ground state (54 atoms, 9 k-points, spin-polarised): 19 min on 32 vCPUs (AMD EPYC).", "Together these used 89 vCPU-hours."]}}